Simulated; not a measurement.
{"material": "amorphous SiO₂/largely crystalline HfO₂ with an oxide layer of 50% Sm and 50% V", "family": "dipole layers between amorphous silica and largely crystalline hafnia", "design": {"dopant": "Sm", "codopant": "V", "share": 50}, "added_cations_1e14_per_cm2": {"Sm": 3.63, "V": 3.63}, "method": "Learned potentials made this structure. NEP89 quenched the two films, and PET-MAD relaxed them, and then, with every mass set to 25 u, melted the middle of the stack at 5000 K, held it at 3200 K for 4.5 ps, cooled it to 1400 K in 9 ps and then to 100 K, and relaxed it. r²SCAN in our DFT code at 500 eV (PAW, Γ point, dipole correction) then relaxed it for up to 12 steps, towards 0.12 eV/Å. Atoms tagged 0 stayed where the potentials put them, and those tagged 2 moved as one body. The undoped stacks' and crystalline oxides' values were calculated beforehand in our DFT code, with the same PAW files. A threshold shift is the vacuum step of a blank, which is the same stack with a layer of HfO₂, less this stack's. The learned potential is poor for open 4f shells, so it melted Y in place of Sm, and only the DFT relaxation tells the two apart. There Sm is trivalent, with its 4f electrons held in the core, so their levels are left out of the gap.", "check_against_measurements": "This method missed its check: for six elements, differences between mean shifts were 0.32 V off, where 0.25 was allowed and predicting no change gives 0.44. That supports a large change's direction, and not its size. The other quantities are unchecked. No measured shift was compared for Sm. No measured shift was compared for V.", "limits": "There is no silicon channel, gate metal or fixed charge, and the layer was put at the interface by hand. The potentials have no explicit long-range electrostatics. PET-MAD's energies favour large dipoles more than r²SCAN's do, so it probably exaggerates differences between layers. The slab's free faces can set its gap. The melt's height is fixed by an assumed volume for each oxide, which the added thickness mostly repeats.", "note": "This is one small glass. Its step scatters from glass to glass by 0.6 to 1.2 V, depending on the layer, so only the mean of many is a prediction. A state's shares are as our DFT code divides it among the atoms, and another division would give other shares.", "caution": "Some of these results are doubtful; see the notes after them.", "zero_of_the_shifts": "The blank only adds HfO₂ to HfO₂, which should shift nothing, yet its vacuum step lies 0.26 ± 0.05 V from that of the stack with no layer, for an unknown cause. So the zero of these shifts is unsure by about that much, and those from the blank were mostly more negative than the measured ones. This layer's mean shift is negative from the blank and positive from the stack with no layer, so the calculation doesn't show which way it moves a threshold.", "threshold_shift_of_all_cells_V": {"mean": -0.241, "standard_error": 0.066, "cells": 127, "mean_from_the_stack_with_no_layer": 0.026}, "r2SCAN": {"vacuum_step_hafnia_less_silica_eV": -0.837, "slab_gap_eV": 2.458, "highest_filled_state_shares": {"O": 0.96, "Si": 0.0, "Hf": 0.04, "Sm": 0.0, "V": 0.0}, "lowest_empty_state_shares": {"O": 0.27, "Si": 0.0, "Hf": 0.03, "Sm": 0.0, "V": 0.7}, "threshold_shift_V": -0.514, "largest_force_left_eV_per_angstrom": 0.074, "dopants": {"Sm": {"effective_coordination_number": 5.58, "oxygen_bond_angstrom": 2.33, "share_of_its_oxygens_on_Si": 0.43, "share_of_its_oxygens_on_Hf": 0.48}, "V": {"effective_coordination_number": 3.9, "oxygen_bond_angstrom": 1.722, "share_of_its_oxygens_on_Si": 0.12, "share_of_its_oxygens_on_Hf": 0.65}}, "Si_O_Si_bridges": 44, "oxygens_on_one_Si": 8, "O_O_bonds": 0}, "structure_from_the_learned_potentials": {"cell_angstrom": [10.5, 10.5, 30.0], "elements": "O O O O Si O O Si O Si O Si O O O O O Si Si O O Si Si Si O Si O O O Si O O O Si Si O O O Si O Si O O Si O Si O O Si O O O O O Si O O O O O O Si O Si Si O O O Si O O Si O O Hf O O O O O Hf O Hf Hf O O O Hf Hf O Hf Hf O O Hf Hf O O O O O O O O O Hf O O Hf Hf O O O O O O O Hf O O O Hf Hf Hf O Hf Hf O O O Hf O O O Hf O O O Hf O Hf O Hf O O Sm O O V V O O O V Sm O Sm O Sm O V O O O O O O O", "tags": "111010101100111010101010011111110101000001110000000000011001110011110001112212122212112122222111111122121221212212112121112111222212211221112122111111111111111111111111", "positions_angstrom": [[3.015, 5.441, 11.837], [7.552, 7.94, 10.088], [9.846, 3.043, 12.05], [5.884, 2.443, 5.729], [10.402, 5.372, 9.719], [0.564, 1.267, 5.644], [5.869, 1.09, 14.595], [8.22, 1.629, 8.53], [8.973, 6.024, 9.427], [1.552, 5.856, 12.366], [4.979, 0.571, 7.495], [3.121, 4.092, 7.912], [7.526, 6.321, 14.389], [0.343, 8.399, 10.248], [9.163, 7.387, 12.098], [8.508, 2.124, 5.49], [10.346, 9.641, 12.66], [9.2, 8.319, 6.107], [1.412, 7.782, 9.161], [8.0, 7.351, 5.501], [5.662, 1.192, 9.886], [5.835, 0.018, 8.748], [5.836, 8.41, 13.967], [1.862, 1.843, 9.007], [3.276, 1.653, 5.861], [4.359, 7.726, 9.325], [8.544, 1.916, 10.066], [3.246, 4.884, 9.289], [10.19, 3.823, 9.489], [4.077, 5.116, 10.631], [7.065, 5.874, 11.948], [0.346, 5.505, 11.294], [7.012, 6.582, 7.778], [7.542, 7.398, 11.659], [3.934, 6.487, 6.399], [2.856, 8.08, 9.846], [9.583, 1.3, 7.726], [5.411, 6.386, 5.705], [4.66, 1.943, 6.679], [0.157, 7.94, 5.457], [6.974, 6.236, 6.176], [1.344, 7.481, 12.547], [3.174, 1.918, 9.976], [9.956, 2.576, 10.55], [1.915, 0.639, 7.915], [9.534, 1.0, 6.123], [1.792, 3.168, 8.044], [2.84, 7.321, 5.54], [8.152, 7.243, 8.738], [7.395, 0.229, 8.341], [2.162, 9.77, 5.654], [4.149, 7.168, 7.841], [7.429, 4.682, 5.858], [3.195, 5.057, 6.624], [1.643, 8.293, 6.037], [4.872, 3.711, 10.95], [4.896, 6.52, 10.319], [9.048, 9.944, 5.856], [7.467, 2.858, 7.771], [6.727, 8.468, 12.584], [1.042, 6.201, 8.954], [4.589, 0.72, 13.655], [4.41, 3.12, 7.768], [1.981, 0.748, 6.27], [4.595, 2.064, 10.737], [0.681, 1.608, 10.083], [5.284, 9.068, 9.23], [4.671, 1.336, 12.172], [7.337, 3.072, 6.163], [9.196, 7.953, 7.71], [1.437, 8.235, 7.634], [0.05, 8.266, 11.855], [9.577, 5.044, 15.151], [6.072, 8.897, 18.646], [2.255, 0.543, 24.115], [0.503, 6.942, 24.539], [7.498, 6.315, 17.39], [2.259, 9.79, 22.53], [4.928, 6.466, 17.315], [5.756, 9.797, 22.527], [9.254, 0.544, 24.113], [5.756, 7.27, 22.728], [9.34, 4.333, 20.389], [5.755, 0.547, 24.111], [2.108, 7.676, 18.651], [0.269, 8.436, 20.754], [5.755, 2.02, 22.721], [8.668, 6.743, 15.883], [7.506, 8.384, 23.011], [7.506, 4.502, 24.484], [5.755, 5.797, 24.116], [0.507, 3.13, 23.012], [4.007, 4.501, 24.487], [9.357, 0.765, 14.788], [5.771, 9.926, 20.393], [0.289, 7.172, 19.008], [7.427, 3.752, 20.915], [0.964, 5.11, 13.654], [2.359, 2.892, 18.907], [9.179, 8.532, 18.656], [0.505, 4.5, 24.484], [9.256, 7.265, 22.718], [1.522, 3.782, 15.955], [7.508, 6.944, 24.538], [8.867, 6.19, 19.866], [7.506, 3.134, 23.01], [2.255, 7.263, 22.724], [0.016, 6.317, 17.008], [4.004, 8.382, 23.014], [7.487, 7.387, 19.043], [7.506, 9.752, 24.486], [0.504, 9.749, 24.481], [5.946, 6.546, 19.934], [2.256, 2.013, 22.723], [4.934, 0.783, 19.254], [4.257, 8.636, 20.667], [4.003, 6.942, 24.542], [4.202, 2.488, 18.57], [9.257, 2.016, 22.723], [4.009, 4.096, 17.015], [3.639, 5.637, 19.825], [9.316, 9.719, 20.351], [4.005, 3.133, 23.012], [6.006, 5.131, 13.792], [4.931, 7.046, 14.078], [3.331, 2.909, 15.403], [2.255, 5.793, 24.116], [5.755, 4.548, 22.529], [4.005, 1.693, 24.539], [4.007, 9.751, 24.488], [4.031, 7.546, 18.913], [7.504, 1.694, 24.536], [9.253, 9.793, 22.528], [6.37, 4.36, 15.825], [5.609, 4.717, 20.512], [9.256, 4.542, 22.526], [0.505, 1.691, 24.542], [6.496, 8.878, 15.352], [2.216, 4.221, 20.344], [7.373, 3.653, 13.534], [9.255, 5.796, 24.11], [9.423, 8.464, 15.124], [0.506, 8.379, 23.01], [2.258, 4.542, 22.531], [7.627, 0.729, 20.056], [3.031, 8.341, 15.213], [4.347, 4.011, 14.181], [7.557, 8.714, 20.842], [0.869, 5.305, 15.637], [8.429, 1.494, 18.691], [2.136, 6.388, 15.505], [3.89, 8.878, 17.039], [0.7, 5.386, 19.744], [10.204, 9.833, 14.459], [7.627, 2.169, 15.058], [4.54, 9.543, 13.729], [5.563, 10.233, 16.862], [3.211, 1.264, 14.292], [9.109, 4.872, 12.936], [5.86, 3.869, 18.647], [5.517, 4.91, 17.194], [0.452, 3.227, 20.969], [4.215, 1.612, 16.773], [1.265, 9.712, 15.058], [8.893, 3.124, 18.781], [4.135, 3.278, 20.831], [9.86, 0.611, 18.905], [7.526, 1.235, 17.226]]}, "structure_after_r2SCAN": {"cell_angstrom": [10.5, 10.5, 30.0], "elements": "O O O O Si O O Si O Si O Si O O O O O Si Si O O Si Si Si O Si O O O Si O O O Si Si O O O Si O Si O O Si O Si O O Si O O O O O Si O O O O O O Si O Si Si O O O Si O O Si O O Hf O O O O O Hf O Hf Hf O O O Hf Hf O Hf Hf O O Hf Hf O O O O O O O O O Hf O O Hf Hf O O O O O O O Hf O O O Hf Hf Hf O Hf Hf O O O Hf O O O Hf O O O Hf O Hf O Hf O O Sm O O V V O O O V Sm O Sm O Sm O V O O O O O O O", "tags": "111010101100111010101010011111110101000001110000000000011001110011110001112212122212112122222111111122121221212212112121112111222212211221112122111111111111111111111111", "positions_angstrom": [[3.16, 5.497, 11.807], [7.598, 8.076, 10.022], [9.755, 3.024, 12.123], [5.884, 2.443, 5.729], [10.42, 5.385, 9.726], [0.564, 1.267, 5.644], [6.189, 1.41, 14.46], [8.22, 1.629, 8.53], [8.986, 6.071, 9.502], [1.702, 5.923, 12.328], [4.979, 0.571, 7.495], [3.121, 4.092, 7.912], [7.867, 6.695, 14.259], [0.396, 8.483, 10.15], [9.279, 7.613, 12.012], [8.508, 2.124, 5.49], [10.673, 9.804, 12.536], [9.2, 8.319, 6.107], [1.444, 7.761, 9.136], [8.0, 7.351, 5.501], [5.662, 1.178, 9.888], [5.835, 0.018, 8.748], [6.093, 8.804, 13.952], [1.862, 1.843, 9.007], [3.276, 1.653, 5.861], [4.383, 7.724, 9.313], [8.546, 1.897, 10.073], [3.243, 4.906, 9.277], [10.137, 3.84, 9.544], [4.156, 5.136, 10.566], [7.108, 6.177, 11.93], [0.497, 5.498, 11.26], [7.012, 6.582, 7.778], [7.649, 7.669, 11.622], [3.934, 6.487, 6.399], [2.88, 8.019, 9.853], [9.583, 1.3, 7.726], [5.411, 6.386, 5.705], [4.66, 1.943, 6.679], [0.157, 7.94, 5.457], [6.974, 6.236, 6.176], [1.44, 7.533, 12.417], [3.181, 1.933, 9.966], [9.931, 2.586, 10.604], [1.915, 0.639, 7.915], [9.534, 1.0, 6.123], [1.792, 3.168, 8.044], [2.84, 7.321, 5.54], [8.152, 7.243, 8.738], [7.395, 0.229, 8.341], [2.162, 9.77, 5.654], [4.149, 7.168, 7.841], [7.429, 4.682, 5.858], [3.195, 5.057, 6.624], [1.643, 8.293, 6.037], [4.953, 3.738, 10.823], [4.988, 6.52, 10.246], [9.048, 9.944, 5.856], [7.467, 2.858, 7.771], [6.899, 8.812, 12.512], [1.026, 6.195, 8.898], [4.789, 1.035, 13.706], [4.41, 3.12, 7.768], [1.981, 0.748, 6.27], [4.617, 2.109, 10.696], [0.685, 1.656, 10.105], [5.278, 9.075, 9.22], [4.694, 1.5, 12.174], [7.337, 3.072, 6.163], [9.196, 7.953, 7.71], [1.437, 8.235, 7.634], [0.21, 8.4, 11.763], [9.788, 5.329, 15.179], [6.582, 9.507, 18.626], [2.762, 1.183, 24.042], [1.01, 7.581, 24.466], [7.728, 6.938, 17.338], [2.766, 10.43, 22.458], [5.084, 7.184, 17.163], [6.263, 10.437, 22.454], [9.761, 1.184, 24.04], [6.262, 7.91, 22.655], [9.825, 4.913, 20.314], [6.262, 1.187, 24.039], [2.536, 8.079, 18.302], [0.784, 9.014, 20.623], [6.262, 2.66, 22.649], [8.94, 7.097, 15.815], [8.013, 9.024, 22.938], [8.013, 5.141, 24.411], [6.262, 6.436, 24.043], [1.014, 3.769, 22.94], [4.514, 5.14, 24.415], [10.1, 0.977, 14.686], [6.291, 10.542, 20.335], [0.725, 7.711, 18.883], [7.912, 4.346, 20.835], [1.174, 5.206, 13.651], [2.821, 3.468, 18.893], [9.646, 9.116, 18.567], [1.012, 5.139, 24.411], [9.763, 7.905, 22.645], [1.715, 4.046, 16.072], [8.015, 7.584, 24.465], [9.314, 6.744, 19.739], [8.013, 3.773, 22.937], [2.762, 7.902, 22.652], [0.269, 6.683, 16.984], [4.511, 9.022, 22.942], [7.947, 7.991, 18.988], [8.013, 10.391, 24.413], [1.011, 10.389, 24.409], [6.365, 7.172, 19.845], [2.762, 2.652, 22.65], [5.46, 1.421, 19.236], [4.721, 9.301, 20.635], [4.51, 7.582, 24.47], [4.673, 3.096, 18.578], [9.764, 2.655, 22.651], [4.283, 4.729, 17.001], [4.092, 6.248, 19.779], [9.844, 10.308, 20.238], [4.512, 3.773, 22.94], [6.196, 5.54, 13.78], [5.231, 7.418, 14.127], [3.6, 3.374, 15.462], [2.762, 6.433, 24.044], [6.262, 5.188, 22.456], [4.512, 2.332, 24.466], [4.514, 10.39, 24.415], [4.445, 8.196, 18.923], [8.011, 2.334, 24.464], [9.76, 10.433, 22.455], [6.544, 5.122, 15.813], [6.1, 5.335, 20.443], [9.763, 5.182, 22.454], [1.012, 2.33, 24.469], [6.852, 9.261, 15.286], [2.685, 4.827, 20.297], [7.516, 4.011, 13.589], [9.762, 6.435, 24.038], [9.839, 8.73, 15.043], [1.013, 9.018, 22.937], [2.765, 5.181, 22.459], [8.155, 1.31, 19.842], [3.536, 8.47, 15.64], [4.569, 4.416, 14.169], [8.075, 9.327, 20.782], [1.069, 5.55, 15.658], [9.01, 2.061, 18.506], [2.355, 6.571, 15.423], [4.313, 9.624, 17.326], [1.165, 6.008, 19.758], [10.764, 9.985, 14.337], [8.216, 2.234, 14.634], [4.768, 9.873, 13.84], [6.038, 10.854, 16.814], [3.514, 1.672, 14.45], [9.268, 5.184, 12.918], [6.26, 4.518, 18.562], [5.742, 5.603, 17.172], [0.937, 3.819, 20.902], [4.709, 2.266, 16.762], [1.81, 9.796, 14.907], [9.413, 3.694, 18.694], [4.636, 3.909, 20.769], [10.437, 1.185, 18.79], [8.161, 1.781, 16.998]]}, "notes_on_the_results": {"known_limit": "Where our DFT code holds a lanthanide's 4f shell in the core, it uses pslibrary's PAW files with an added f projector. That projector was set by agreement with VASP, so a repeat in VASP isn't wholly independent. "}, "run_times": ["melt and quench of 2 cells with the learned potential PET-MAD, 64 runs (168 atoms): 2,203 to 5,305 s each on 4 vCPUs (AMD EPYC, Intel Xeon).", "r²SCAN relaxation in our DFT code, 128 runs (168 atoms): 153 to 782 s each on 16 vCPUs (AMD EPYC, Intel Xeon).", "HSE06 single point in our DFT code, 4 runs (168 atoms): 536 to 917 s each on 16 vCPUs (AMD EPYC)."]}